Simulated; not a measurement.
{"formula": "Hf4FeCo2", "space_group": "R-3m", "property": "orbital make-up of the electronic states", "method": {"name": "r²SCAN, with Löwdin's projections of the states", "program": "our DFT code", "known_error": "In our tests on 61 crystals, our DFT code and VASP agreed within 0.05 eV on a centre and 1 point on a share nine times in ten, but another choice of orbitals often changes a share by 10 to 60% of itself, and typically moves a centre by 0.1 eV, or by 0.3 for an early metal's d and 0.7 for a metal's p."}, "notes": ["Our DFT code projects the states on free atoms' orbitals, made orthogonal by Löwdin's method, and our own script averages over energy, so counts and shares are approximate.", "A shell's centre is the mean energy of the middle 80% of its filled states, over all its element's atoms, and its marks are the means around their 10% and 90% points. Its count includes its share of the bonds, so a formally empty shell has one too.", "Energies are from the Fermi level, and states are counted down to −12 eV, or −17 for Hf 5d. A shell may have gaps between its marks, so its centre is a mean and needn't be a level. Weight in a distant band can pull a mark far out, and the centre too.", "Densities of states are of both spins, and are converged to about 5%, except beside narrow peaks and in dips. Those at the Fermi level are averaged over about 0.1 eV, so beside a steep edge they take in its tail.", "The rest of the states lies in shells that aren't named, such as most elements' outer s, or in no orbital, as between the atoms. Most metals' empty p shells aren't projected on, so their neighbours' counts and shares take in part of that weight.", "These states are calculated without spin–orbit coupling, which would split Hf 5d.", "The remaining notes are on the crystal's structure and ground state.", "r²SCAN puts the magnetic metals Cr, Fe and Co too low in energy beside many of their compounds, so one that has been made can seem unstable, most of all where that element is among its competing phases.", "r²SCAN can give a metal moments that are too large, or that the real one lacks, and can choose the wrong order."], "caution": "The crystal's structure or ground state is in some doubt; see the notes after the results.", "values": {"filled_shells": {"Hf 5d": {"electrons_per_atom": 3.1, "centre_eV": -2.35, "lower_mark_eV": -4.2, "upper_mark_eV": -0.7}, "Fe 3d": {"electrons_per_atom": 6.9, "centre_eV": -1.76, "lower_mark_eV": -3.4, "upper_mark_eV": -0.9}, "Co 3d": {"electrons_per_atom": 7.8, "centre_eV": -2.36, "lower_mark_eV": -3.5, "upper_mark_eV": -1.3}}, "states_at_the_fermi_level_per_eV_per_atom": 0.57, "mean_states_per_eV_per_atom_in_ranges_from_the_fermi_level": {"−1.5 to 0 eV": 0.94, "−0.3 to 0 eV": 0.53, "0 to 0.3 eV": 0.67, "0 to 1.5 eV": 0.92}, "shares_at_the_fermi_level_percent": {"Hf 5d": 56, "Co 3d": 20, "Fe 3d": 9, "the rest": 15}, "states_at_the_fermi_level_per_eV_per_atom_of_its_element": {"Hf 5d": 0.56, "Fe 3d": 0.37, "Co 3d": 0.39}}, "structure": {"cell": {"a": 4.409, "c": 21.41}, "sites": [["Hf", "6c", 0, 0, 0.1266], ["Hf", "6c", 0, 0, 0.3774], ["Fe", "3a", 0, 0, 0], ["Co", "6c", 0, 0, 0.2518]], "relaxed_in": "r²SCAN", "starting_structure": "a calculated one from the Alexandria database"}, "ground_state": {"method": "r²SCAN", "program": "our DFT code", "energy_above_hull_meV_per_atom": 143, "magnetic_order": "antiferromagnetic"}, "notes_on_the_results": {"notes": ["Within 1.5 eV of the Fermi level the density of states, per eV and atom and averaged over about 0.1 eV, is highest (2.12) at −1.15 eV. Within 1.5 eV of the Fermi level it is lowest (0.43) at −0.80 eV.", "The remaining notes are on the crystal's structure and ground state.", "In its magnetic order, a distortion strains the crystal by up to 0.3% and shifts atoms by up to 0.01 Å, which is averaged out in the structure that is given."]}, "run_times": {"this_property": ["Our DFT code, r²SCAN single point with density of states (14 atoms, 200 k-points, 1,215-point k-mesh for the density of states, spin-polarised): 3.9 min on 16 vCPUs (Intel Xeon)."]}}